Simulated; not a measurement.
{"formula": "CaLaON", "space_group": "P4/mmm", "property": "Bader charges", "method": {"name": "r²SCAN, with Bader's analysis of the density", "program": "our DFT code", "known_error": "In our tests on over 100 crystals, our DFT code's and VASP's mean charges of an element differed by 0.01 e in the median, and by about 0.3 e at most, in perchlorates, where our DFT code's match a calculation with all the electrons."}, "notes": ["A Bader charge is not an oxidation state: in a salt it's usually smaller, and in an alloy it also counts how the atoms share the space.", "Our own script averages the atoms' charges, and gives any maximum of the density on a bond between two like atoms of a non-metal or metalloid to those atoms."], "caution": "The crystal's structure or ground state is in some doubt; see the notes after the results.", "values": {"mean_charges_e": {"Ca": 1.51, "La": 1.86, "O": -1.5, "N": -1.87}, "mean_basin_volumes_Å3": {"Ca": 12.8, "La": 19.2, "O": 16.9, "N": 17.6}}, "structure": {"cell": {"a": 3.636, "c": 5.03}, "sites": [["Ca", "1a", 0, 0, 0], ["La", "1d", 0.5, 0.5, 0.5], ["O", "1c", 0.5, 0.5, 0], ["N", "1b", 0, 0, 0.5]], "relaxed_in": "r²SCAN", "starting_structure": "a calculated one from the Open Quantum Materials Database"}, "ground_state": {"method": "r²SCAN", "program": "our DFT code", "energy_above_hull_meV_per_atom": 71, "magnetic_order": "none"}, "notes_on_the_results": {"notes": ["The remaining notes are on the crystal's structure and ground state.", "The crystal's relaxation moved far from the starting structure.", "The crystal's relaxation began in space group Pmma with 8 atoms in the primitive cell, and ended within 0.03 Å of the higher symmetry of space group P4/mmm.", "In r²SCAN, a gap as narrow as this crystal's is often half the real one, or less."]}, "run_times": {"this_property": ["Our DFT code, r²SCAN single point with Bader charges (4 atoms, 576 k-points): 11 s on 4 vCPUs (Intel Xeon)."]}}